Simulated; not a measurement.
{"formula": "InVO2", "space_group": "C2/m", "property": "altermagnetism and spin splitting", "method": {"name": "r²SCAN+U (U = 1 eV on V)", "program": "dft", "known_error": "Its classing of a given order agreed with a second analysis for all 137 antiferromagnets in our tests, so it is as sure as the calculated order and structure."}, "notes": ["These values belong to the calculated collinear order, which may well not be the real one, and another order would have others.", "The remaining notes are on the crystal's structure and ground state.", "r²SCAN+U can choose the wrong magnetic order, or give one to a crystal that really has none.", "With a U, an order of the d orbitals can distort a crystal far more than it really does."], "caution": "The crystal's structure or ground state is in some doubt; see the notes after the results.", "structure": {"cell": {"a": 5.282, "b": 2.987, "c": 6.779, "beta": 103.67}, "sites": [["In", "2a", 0, 0, 0], ["V", "2d", 0, 0.5, 0.5], ["O", "4i", 0.1122, 0, 0.3421]], "relaxed_in": "r²SCAN+U (U = 1 eV on V)", "starting_structure": "a calculated one from the Alexandria database"}, "values": {"is_altermagnet": false, "largest_spin_moment_within_a_sphere_μB": 1.51}, "ground_state": {"method": "r²SCAN+U", "program": "dft", "energy_above_hull_meV_per_atom": 47, "magnetic_order": "antiferromagnetic", "kind_of_order_is_decided_in_this_method": false}, "notes_on_the_results": {"notes": ["In the calculated order, spins are parallel out to 2.99 Å, and opposed in all of the V–V pairs at 3.03 Å. The real crystal's pattern can be another.", "It isn't an altermagnet, since a translation takes one spin's atoms to the other's, which makes the two spins' bands the same at every k-point. None of the orders that were searched is one.", "The remaining notes are on the crystal's structure and ground state.", "The crystal's relaxation began in space group R-3m with 4 atoms in the primitive cell, and didn't keep that symmetry.", "The magnetic order is undecided, since the states that were compared may fill their orbitals differently.", "Against the structure on which the magnetic orders were first compared, the lowest one's relaxation strains the crystal by up to 1.8%.", "The crystal comes out as a metal with its U, which suits insulators: a U favours moments, and an order of charges or orbitals that would open a gap can be missed."]}}